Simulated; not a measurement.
{"material": "amorphous Si₀.₉La₀.₁O₁.₆₇N₀.₁₉ on GaN", "family": "amorphous insulators on GaN and silicon carbide", "design": {"channel": "GaN", "host": "Si", "guest": "La", "share": 0.1, "nitrogen": 0.1}, "what": "one periodic stack of amorphous Si₀.₉La₀.₁O₁.₆₇N₀.₁₉ and GaN(0001), with two interfaces", "formula": "Ga120La4H18N128O79Si38", "method": "Quenched from the melt with the learned potential PET-MAD, and partly relaxed in r²SCAN with the channel's inner planes held. The barriers use this stack's line-up, HSE06 edges for the channel, and dielectric-dependent PBE0 edges for the vibrating glass. The channel is two mirrored halves, whose backs are capped with hydrogen and face each other across a gap.", "check_against_measurements": {"summary": "Barriers for holes were compared with 18 photoemission values from three groups, mostly of simple oxides on GaN. A change of insulator within one group's values was 0.63 eV off, against 1.03 eV for predicting no change, but among the metal oxides alone it was hardly better than predicting no change. Barriers for electrons failed the same check (1.6 eV off, no better than no change), and oxynitrides, the interface's own dipole and the other properties are unchecked.", "properties": {"barrier for holes": {"bar": "missed, with an error in a change of 0.63 eV, where 0.5 was allowed and predicting no change gives 1.03", "least_change_taken_as_resolved": "0.65 eV"}}, "failed": {"barrier for electrons": "an error in a change of 1.63 eV, against a bar of 0.50 and 1.60 for predicting no change"}}, "known_limit": "Against 12 measured cases on GaN and SiC, ten of this method's conduction edges were within about 0.8 eV, as often high as low. MgO's was about 3 eV too low, and that of an oxide of Al and Ti 1.5 eV too high. So a change in the barrier for electrons between insulators was no better than predicting none.", "caveats": ["By our own rule, a cell is partly crystallised if its cations' strongest Bragg peak is over half a perfect crystal's. Glassy ones have 0.15 to 0.4 of it, and some lie between.", "The hybrid's gaps of these glasses can miss those of real films by about 2 eV either way. Silica's is 9.9 eV against a measured 8.9 (Afanas'ev and Stesmans, 2000), and MgO's barriers on GaN are 2.3 eV for holes and 0.1 for electrons, against a measured 1.2 and 2.8 (Supardan and colleagues, 2019)."], "against_photoemission": "This very pair wasn't compared. In the check's SiO₂ on GaN, the barrier for holes is within 0.1 eV of the median of 2 series of measurements (whose values span 1.2 eV). Nitrogen moves the valence edge, and this design may miss by another amount.", "quench_ps": 13.8, "partly_crystallised": false, "strongest_bragg_peak_of_the_cations": 0.196, "barriers_ev": {"electrons": 3.752, "holes": 0.596}, "r2scan_gap_at_one_k_point_ev": 0.089, "largest_force_left_ev_angstrom": 0.06, "structure_from_learned_potential": {"lattice_angstrom": [[9.567, 5.524, 0.0], [-9.567, 5.524, 0.0], [0.0, 0.0, 47.201]], "sites_fractional": [["Ga", 0.9999, 0.4912, 0.5917], ["Ga", 0.1616, 0.8269, 0.6005], ["Ga", 0.0082, 0.9991, 0.5971], ["Ga", 0.1739, 0.3354, 0.5911], ["Ga", 0.3389, 0.6666, 0.5949], ["Ga", 0.3357, 0.169, 0.595], ["Ga", 0.5049, 0.5014, 0.5871], ["Ga", 0.6738, 0.8397, 0.5945], ["Ga", 0.504, 0.0019, 0.5954], ["Ga", 0.6713, 0.3375, 0.5948], ["Ga", 0.8282, 0.6604, 0.6], ["Ga", 0.8455, 0.1856, 0.5922], ["N", 0.1679, 0.6635, 0.5823], ["N", 0.3325, 0.9968, 0.5835], ["N", 0.1691, 0.1655, 0.5802], ["N", 0.3416, 0.5055, 0.5791], ["N", 0.5067, 0.8384, 0.5809], ["N", 0.5028, 0.3331, 0.5801], ["N", 0.6715, 0.6699, 0.5808], ["N", 0.844, 0.0116, 0.5828], ["N", 0.6685, 0.1685, 0.5818], ["N", 0.8359, 0.5037, 0.5812], ["N", 0.9961, 0.8249, 0.5836], ["N", 0.0117, 0.3353, 0.5764], ["Ga", 0.167, 0.6672, 0.5404], ["Ga", 0.3321, 0.9983, 0.5409], ["Ga", 0.1661, 0.1655, 0.5394], ["Ga", 0.3332, 0.5013, 0.538], ["Ga", 0.5012, 0.8343, 0.5397], ["Ga", 0.4998, 0.3314, 0.5386], ["Ga", 0.6699, 0.6689, 0.5391], ["Ga", 0.8364, 0.0023, 0.5403], ["Ga", 0.6662, 0.1663, 0.5396], ["Ga", 0.8334, 0.5018, 0.5399], ["Ga", 0.9996, 0.8311, 0.5415], ["Ga", 0.0011, 0.3336, 0.5369], ["N", 0.0, 0.5, 0.5258], ["N", 0.1667, 0.8333, 0.5258], ["N", 0.0, 0.0, 0.5258], ["N", 0.1667, 0.3333, 0.5258], ["N", 0.3333, 0.6667, 0.5258], ["N", 0.3333, 0.1667, 0.5258], ["N", 0.5, 0.5, 0.5258], ["N", 0.6667, 0.8333, 0.5258], ["N", 0.5, 0.0, 0.5258], ["N", 0.6667, 0.3333, 0.5258], ["N", 0.8333, 0.6667, 0.5258], ["N", 0.8333, 0.1667, 0.5258], ["Ga", 0.0, 0.5, 0.4844], ["Ga", 0.1667, 0.8333, 0.4844], ["Ga", 0.0, 0.0, 0.4844], ["Ga", 0.1667, 0.3333, 0.4844], ["Ga", 0.3333, 0.6667, 0.4844], ["Ga", 0.3333, 0.1667, 0.4844], ["Ga", 0.5, 0.5, 0.4844], ["Ga", 0.6667, 0.8333, 0.4844], ["Ga", 0.5, 0.0, 0.4844], ["Ga", 0.6667, 0.3333, 0.4844], ["Ga", 0.8333, 0.6667, 0.4844], ["Ga", 0.8333, 0.1667, 0.4844], ["N", 0.1667, 0.6667, 0.4708], ["N", 0.3333, 1.0, 0.4708], ["N", 0.1667, 0.1667, 0.4708], ["N", 0.3333, 0.5, 0.4708], ["N", 0.5, 0.8333, 0.4708], ["N", 0.5, 0.3333, 0.4708], ["N", 0.6667, 0.6667, 0.4708], ["N", 0.8333, 1.0, 0.4708], ["N", 0.6667, 0.1667, 0.4708], ["N", 0.8333, 0.5, 0.4708], ["N", 0.0, 0.8333, 0.4708], ["N", 1.0, 0.3333, 0.4708], ["Ga", 0.1667, 0.6667, 0.4294], ["Ga", 0.3333, 1.0, 0.4294], ["Ga", 0.1667, 0.1667, 0.4294], ["Ga", 0.3333, 0.5, 0.4294], ["Ga", 0.5, 0.8333, 0.4294], ["Ga", 0.5, 0.3333, 0.4294], ["Ga", 0.6667, 0.6667, 0.4294], ["Ga", 0.8333, 1.0, 0.4294], ["Ga", 0.6667, 0.1667, 0.4294], ["Ga", 0.8333, 0.5, 0.4294], ["Ga", 0.0, 0.8333, 0.4294], ["Ga", 1.0, 0.3333, 0.4294], ["N", 0.0, 0.5, 0.4158], ["N", 0.1667, 0.8333, 0.4158], ["N", 0.0, 0.0, 0.4158], ["N", 0.1667, 0.3333, 0.4158], ["N", 0.3333, 0.6667, 0.4158], ["N", 0.3333, 0.1667, 0.4158], ["N", 0.5, 0.5, 0.4158], ["N", 0.6667, 0.8333, 0.4158], ["N", 0.5, 0.0, 0.4158], ["N", 0.6667, 0.3333, 0.4158], ["N", 0.8333, 0.6667, 0.4158], ["N", 0.8333, 0.1667, 0.4158], ["Ga", 0.0, 0.5, 0.3743], ["Ga", 0.1667, 0.8333, 0.3743], ["Ga", 0.0, 0.0, 0.3743], ["Ga", 0.1667, 0.3333, 0.3743], ["Ga", 0.3333, 0.6667, 0.3743], ["Ga", 0.3333, 0.1667, 0.3743], ["Ga", 0.5, 0.5, 0.3743], ["Ga", 0.6667, 0.8333, 0.3743], ["Ga", 0.5, 0.0, 0.3743], ["Ga", 0.6667, 0.3333, 0.3743], ["Ga", 0.8333, 0.6667, 0.3743], ["Ga", 0.8333, 0.1667, 0.3743], ["N", 0.1667, 0.6667, 0.3608], ["N", 0.3333, 1.0, 0.3608], ["N", 0.1667, 0.1667, 0.3608], ["N", 0.3333, 0.5, 0.3608], ["N", 0.5, 0.8333, 0.3608], ["N", 0.5, 0.3333, 0.3608], ["N", 0.6667, 0.6667, 0.3608], ["N", 0.8333, 1.0, 0.3608], ["N", 0.6667, 0.1667, 0.3608], ["N", 0.8333, 0.5, 0.3608], ["N", 0.0, 0.8333, 0.3608], ["N", 1.0, 0.3333, 0.3608], ["H", 0.3333, 1.0, 0.3392], ["H", 0.1667, 0.1667, 0.3392], ["H", 0.3333, 0.5, 0.3392], ["H", 0.5, 0.8333, 0.3392], ["H", 0.6667, 0.6667, 0.3392], ["H", 0.6667, 0.1667, 0.3392], ["H", 0.8333, 0.5, 0.3392], ["H", 0.0, 0.8333, 0.3392], ["H", 1.0, 0.3333, 0.3392], ["Ga", 0.9957, 0.5, 0.0033], ["Ga", 0.1678, 0.8355, 0.9991], ["Ga", 0.9976, 0.997, 0.0016], ["Ga", 0.155, 0.3302, 0.0038], ["Ga", 0.3293, 0.664, 0.0071], ["Ga", 0.3258, 0.171, 0.9981], ["Ga", 0.4991, 0.5022, 0.9994], ["Ga", 0.6663, 0.8317, 0.9995], ["Ga", 0.4963, 0.9999, 0.9991], ["Ga", 0.6712, 0.3329, 0.0003], ["Ga", 0.8333, 0.6676, 0.0033], ["Ga", 0.8199, 0.1565, 0.001], ["N", 0.1659, 0.6688, 0.0147], ["N", 0.3338, 0.0063, 0.012], ["N", 0.1632, 0.1675, 0.0152], ["N", 0.3277, 0.4961, 0.0141], ["N", 0.4979, 0.8334, 0.0124], ["N", 0.4997, 0.3342, 0.011], ["N", 0.6621, 0.6669, 0.0143], ["N", 0.8297, 0.9935, 0.0145], ["N", 0.6567, 0.1609, 0.0148], ["N", 0.8299, 0.5006, 0.0156], ["N", 0.0045, 0.8344, 0.0143], ["N", 0.9865, 0.3267, 0.0148], ["Ga", 0.1653, 0.6676, 0.0563], ["Ga", 0.3339, 0.0017, 0.0542], ["Ga", 0.1667, 0.1659, 0.0558], ["Ga", 0.3333, 0.4982, 0.0562], ["Ga", 0.5022, 0.8358, 0.0555], ["Ga", 0.5, 0.3329, 0.0539], ["Ga", 0.666, 0.667, 0.0554], ["Ga", 0.8334, 0.9991, 0.0554], ["Ga", 0.6654, 0.1661, 0.0555], ["Ga", 0.8321, 0.4997, 0.0561], ["Ga", 0.0013, 0.834, 0.0554], ["Ga", 0.9974, 0.3317, 0.0559], ["N", 0.0, 0.5, 0.0686], ["N", 0.1667, 0.8333, 0.0686], ["N", 0.0, 0.0, 0.0686], ["N", 0.1667, 0.3333, 0.0686], ["N", 0.3333, 0.6667, 0.0686], ["N", 0.3333, 0.1667, 0.0686], ["N", 0.5, 0.5, 0.0686], ["N", 0.6667, 0.8333, 0.0686], ["N", 0.5, 0.0, 0.0686], ["N", 0.6667, 0.3333, 0.0686], ["N", 0.8333, 0.6667, 0.0686], ["N", 0.8333, 0.1667, 0.0686], ["Ga", 0.0, 0.5, 0.11], ["Ga", 0.1667, 0.8333, 0.11], ["Ga", 0.0, 0.0, 0.11], ["Ga", 0.1667, 0.3333, 0.11], ["Ga", 0.3333, 0.6667, 0.11], ["Ga", 0.3333, 0.1667, 0.11], ["Ga", 0.5, 0.5, 0.11], ["Ga", 0.6667, 0.8333, 0.11], ["Ga", 0.5, 0.0, 0.11], ["Ga", 0.6667, 0.3333, 0.11], ["Ga", 0.8333, 0.6667, 0.11], ["Ga", 0.8333, 0.1667, 0.11], ["N", 0.1667, 0.6667, 0.1236], ["N", 0.3333, 1.0, 0.1236], ["N", 0.1667, 0.1667, 0.1236], ["N", 0.3333, 0.5, 0.1236], ["N", 0.5, 0.8333, 0.1236], ["N", 0.5, 0.3333, 0.1236], ["N", 0.6667, 0.6667, 0.1236], ["N", 0.8333, 1.0, 0.1236], ["N", 0.6667, 0.1667, 0.1236], ["N", 0.8333, 0.5, 0.1236], ["N", 0.0, 0.8333, 0.1236], ["N", 1.0, 0.3333, 0.1236], ["Ga", 0.1667, 0.6667, 0.1651], ["Ga", 0.3333, 1.0, 0.1651], ["Ga", 0.1667, 0.1667, 0.1651], ["Ga", 0.3333, 0.5, 0.1651], ["Ga", 0.5, 0.8333, 0.1651], ["Ga", 0.5, 0.3333, 0.1651], ["Ga", 0.6667, 0.6667, 0.1651], ["Ga", 0.8333, 1.0, 0.1651], ["Ga", 0.6667, 0.1667, 0.1651], ["Ga", 0.8333, 0.5, 0.1651], ["Ga", 0.0, 0.8333, 0.1651], ["Ga", 1.0, 0.3333, 0.1651], ["N", 0.0, 0.5, 0.1786], ["N", 0.1667, 0.8333, 0.1786], ["N", 0.0, 0.0, 0.1786], ["N", 0.1667, 0.3333, 0.1786], ["N", 0.3333, 0.6667, 0.1786], ["N", 0.3333, 0.1667, 0.1786], ["N", 0.5, 0.5, 0.1786], ["N", 0.6667, 0.8333, 0.1786], ["N", 0.5, 0.0, 0.1786], ["N", 0.6667, 0.3333, 0.1786], ["N", 0.8333, 0.6667, 0.1786], ["N", 0.8333, 0.1667, 0.1786], ["Ga", 0.0, 0.5, 0.2201], ["Ga", 0.1667, 0.8333, 0.2201], ["Ga", 0.0, 0.0, 0.2201], ["Ga", 0.1667, 0.3333, 0.2201], ["Ga", 0.3333, 0.6667, 0.2201], ["Ga", 0.3333, 0.1667, 0.2201], ["Ga", 0.5, 0.5, 0.2201], ["Ga", 0.6667, 0.8333, 0.2201], ["Ga", 0.5, 0.0, 0.2201], ["Ga", 0.6667, 0.3333, 0.2201], ["Ga", 0.8333, 0.6667, 0.2201], ["Ga", 0.8333, 0.1667, 0.2201], ["N", 0.1667, 0.6667, 0.2337], ["N", 0.3333, 1.0, 0.2337], ["N", 0.1667, 0.1667, 0.2337], ["N", 0.3333, 0.5, 0.2337], ["N", 0.5, 0.8333, 0.2337], ["N", 0.5, 0.3333, 0.2337], ["N", 0.6667, 0.6667, 0.2337], ["N", 0.8333, 1.0, 0.2337], ["N", 0.6667, 0.1667, 0.2337], ["N", 0.8333, 0.5, 0.2337], ["N", 0.0, 0.8333, 0.2337], ["N", 1.0, 0.3333, 0.2337], ["H", 0.3333, 1.0, 0.2553], ["H", 0.1667, 0.1667, 0.2553], ["H", 0.3333, 0.5, 0.2553], ["H", 0.5, 0.8333, 0.2553], ["H", 0.6667, 0.6667, 0.2553], ["H", 0.6667, 0.1667, 0.2553], ["H", 0.8333, 0.5, 0.2553], ["H", 0.0, 0.8333, 0.2553], ["H", 1.0, 0.3333, 0.2553], ["Si", 0.7234, 0.8425, 0.7914], ["O", 0.3277, 0.6437, 0.7779], ["O", 0.0979, 0.6029, 0.6841], ["Si", 0.8308, 0.6621, 0.9334], ["O", 0.1931, 0.3934, 0.627], ["O", 0.0512, 0.8019, 0.6914], ["N", 0.3874, 0.0054, 0.7249], ["O", 0.8432, 0.8456, 0.6772], ["O", 0.9648, 0.7124, 0.7683], ["Si", 0.0789, 0.3326, 0.7423], ["O", 0.4814, 0.9562, 0.9545], ["O", 0.7185, 0.4859, 0.7598], ["Si", 0.4418, 0.8005, 0.7678], ["Si", 0.3127, 0.5041, 0.8506], ["Si", 0.9537, 0.0167, 0.7495], ["Si", 0.9536, 0.7799, 0.883], ["O", 0.3746, 0.0304, 0.8591], ["N", 0.7707, 0.6233, 0.6402], ["O", 0.5622, 0.2004, 0.7626], ["La", 0.6863, 0.5766, 0.8414], ["Si", 0.3852, 0.3653, 0.7352], ["O", 0.0081, 0.5133, 0.9655], ["Si", 0.3895, 0.1179, 0.6988], ["O", 0.1139, 0.6366, 0.8027], ["O", 0.8556, 0.8293, 0.8678], ["O", 0.7997, 0.9648, 0.8156], ["Si", 0.7273, 0.7444, 0.6541], ["O", 0.2612, 0.5879, 0.8737], ["O", 0.5783, 0.6692, 0.6713], ["O", 0.8343, 0.5185, 0.9282], ["N", 0.6055, 0.9797, 0.6945], ["N", 0.1754, 0.1484, 0.8233], ["O", 0.1353, 0.194, 0.667], ["Si", 0.87, 0.4182, 0.9465], ["O", 0.4534, 0.3709, 0.7664], ["O", 0.4977, 0.9798, 0.6378], ["O", 0.6246, 0.3523, 0.8071], ["O", 0.7445, 0.069, 0.9674], ["O", 0.9125, 0.639, 0.8234], ["Si", 0.931, 0.8322, 0.7021], ["O", 0.9928, 0.1562, 0.8585], ["N", 0.6328, 0.1166, 0.8329], ["O", 0.3332, 0.2028, 0.6325], ["O", 0.6734, 0.981, 0.9124], ["O", 0.0886, 0.4075, 0.7739], ["O", 0.2273, 0.3398, 0.7392], ["O", 0.526, 0.1632, 0.6788], ["Si", 0.494, 0.9994, 0.8484], ["N", 0.3284, 0.8233, 0.6824], ["Si", 0.174, 0.0437, 0.7978], ["Si", 0.6385, 0.9651, 0.9445], ["O", 0.4751, 0.5801, 0.8468], ["Si", 0.3214, 0.8903, 0.9367], ["O", 0.0227, 0.345, 0.6678], ["O", 0.2127, 0.8491, 0.9619], ["O", 0.4841, 0.5369, 0.9624], ["O", 0.683, 0.6457, 0.9219], ["O", 0.5769, 0.4389, 0.6765], ["Si", 0.1853, 0.5459, 0.7931], ["O", 0.1133, 0.2988, 0.965], ["O", 0.0199, 0.3905, 0.7188], ["O", 0.734, 0.3815, 0.855], ["Si", 0.7086, 0.2878, 0.8267], ["Si", 0.8764, 0.3213, 0.6539], ["O", 0.3197, 0.4498, 0.6759], ["O", 0.2038, 0.4822, 0.8236], ["Si", 0.4131, 0.0522, 0.7595], ["O", 0.1978, 0.49, 0.9246], ["O", 0.7238, 0.8476, 0.631], ["O", 0.0088, 0.0188, 0.9632], ["Si", 0.4476, 0.8975, 0.7088], ["Si", 0.8524, 0.6107, 0.7447], ["La", 0.9725, 0.1874, 0.8079], ["Si", 0.1713, 0.3506, 0.6594], ["O", 0.6183, 0.8082, 0.9576], ["O", 0.4613, 0.6548, 0.9142], ["O", 0.8807, 0.6156, 0.8777], ["O", 0.2842, 0.1905, 0.9606], ["O", 0.4789, 0.5108, 0.7188], ["O", 0.4073, 0.9219, 0.7774], ["Si", 0.3588, 0.8213, 0.6468], ["Si", 0.1323, 0.1601, 0.9505], ["O", 0.8241, 0.7073, 0.7235], ["O", 0.1197, 0.8446, 0.875], ["O", 0.7126, 0.7022, 0.8023], ["O", 0.0927, 0.2075, 0.9202], ["O", 0.0724, 0.9865, 0.6327], ["O", 0.3846, 0.2404, 0.7174], ["Si", 0.6009, 0.0734, 0.6679], ["O", 0.0002, 0.9756, 0.721], ["O", 0.9035, 0.3549, 0.6206], ["O", 0.4415, 0.7924, 0.7341], ["O", 0.7344, 0.3181, 0.9654], ["Si", 0.1549, 0.1842, 0.8566], ["O", 0.925, 0.5407, 0.7278], ["Si", 0.5614, 0.6542, 0.9388], ["O", 0.8033, 0.903, 0.7611], ["Si", 0.9654, 0.4832, 0.7003], ["O", 0.3806, 0.7023, 0.6326], ["O", 0.2971, 0.7563, 0.9186], ["O", 0.8318, 0.693, 0.9663], ["Si", 0.4852, 0.5153, 0.684], ["O", 0.0569, 0.043, 0.7762], ["O", 0.6508, 0.3389, 0.6327], ["Si", 0.3071, 0.6257, 0.9066], ["Si", 0.2534, 0.996, 0.8823], ["O", 0.124, 0.8833, 0.8082], ["O", 0.317, 0.9982, 0.914], ["O", 0.924, 0.3252, 0.9279], ["Si", 0.1541, 0.763, 0.6743], ["O", 0.2528, 0.0507, 0.6784], ["N", 0.1949, 0.8004, 0.6388], ["O", 0.2007, 0.1073, 0.881], ["O", 0.7531, 0.16, 0.6529], ["La", 0.7496, 0.963, 0.8661], ["Si", 0.0253, 0.7219, 0.7994], ["Si", 0.1979, 0.1051, 0.6516], ["O", 0.5744, 0.8308, 0.7861], ["La", 0.9791, 0.5148, 0.853], ["O", 0.9609, 0.1696, 0.7493], ["Si", 0.7076, 0.4587, 0.6564], ["Si", 0.0752, 0.3378, 0.9323], ["N", 0.8314, 0.4207, 0.6751], ["Si", 0.5873, 0.3508, 0.7732], ["O", 0.4995, 0.8721, 0.8612], ["O", 0.2524, 0.3508, 0.8646], ["O", 0.3076, 0.0857, 0.7776], ["O", 0.9551, 0.797, 0.9177], ["O", 0.8707, 0.336, 0.8173]]}, "structure_after_r2scan": {"lattice_angstrom": [[9.567, 5.524, 0.0], [-9.567, 5.524, 0.0], [0.0, 0.0, 47.201]], "sites_fractional": [["Ga", 0.9995, 0.4904, 0.5919], ["Ga", 0.1609, 0.8269, 0.5998], ["Ga", 0.0074, 0.9986, 0.5966], ["Ga", 0.1729, 0.3345, 0.5908], ["Ga", 0.3376, 0.6661, 0.5946], ["Ga", 0.3349, 0.1686, 0.5947], ["Ga", 0.5045, 0.5008, 0.5878], ["Ga", 0.6732, 0.8386, 0.5941], ["Ga", 0.503, 0.0007, 0.5953], ["Ga", 0.6708, 0.3367, 0.5945], ["Ga", 0.827, 0.6594, 0.5995], ["Ga", 0.8444, 0.1848, 0.5923], ["N", 0.1671, 0.6631, 0.582], ["N", 0.3325, 0.9968, 0.5831], ["N", 0.1686, 0.1652, 0.5799], ["N", 0.3411, 0.5051, 0.5791], ["N", 0.5063, 0.8379, 0.5807], ["N", 0.5023, 0.3328, 0.5798], ["N", 0.6708, 0.669, 0.5804], ["N", 0.8434, 0.0113, 0.5825], ["N", 0.6675, 0.1672, 0.5816], ["N", 0.8358, 0.5031, 0.581], ["N", 0.9954, 0.8247, 0.5831], ["N", 0.0107, 0.3348, 0.5763], ["Ga", 0.1666, 0.6669, 0.5404], ["Ga", 0.3322, 0.9984, 0.5409], ["Ga", 0.1661, 0.1656, 0.5393], ["Ga", 0.3334, 0.5013, 0.5382], ["Ga", 0.5012, 0.8344, 0.5398], ["Ga", 0.4997, 0.3316, 0.5387], ["Ga", 0.6695, 0.6685, 0.5391], ["Ga", 0.8364, 0.0025, 0.5404], ["Ga", 0.666, 0.1661, 0.5397], ["Ga", 0.8336, 0.5019, 0.5399], ["Ga", 0.9994, 0.831, 0.5414], ["Ga", 0.001, 0.3335, 0.537], ["N", 0.0, 0.5, 0.5258], ["N", 0.1667, 0.8333, 0.5258], ["N", 0.0, 0.0, 0.5258], ["N", 0.1667, 0.3333, 0.5258], ["N", 0.3333, 0.6667, 0.5258], ["N", 0.3333, 0.1667, 0.5258], ["N", 0.5, 0.5, 0.5258], ["N", 0.6667, 0.8333, 0.5258], ["N", 0.5, 0.0, 0.5258], ["N", 0.6667, 0.3333, 0.5258], ["N", 0.8333, 0.6667, 0.5258], ["N", 0.8333, 0.1667, 0.5258], ["Ga", 0.0, 0.5, 0.4844], ["Ga", 0.1667, 0.8333, 0.4844], ["Ga", 0.0, 0.0, 0.4844], ["Ga", 0.1667, 0.3333, 0.4844], ["Ga", 0.3333, 0.6667, 0.4844], ["Ga", 0.3333, 0.1667, 0.4844], ["Ga", 0.5, 0.5, 0.4844], ["Ga", 0.6667, 0.8333, 0.4844], ["Ga", 0.5, 0.0, 0.4844], ["Ga", 0.6667, 0.3333, 0.4844], ["Ga", 0.8333, 0.6667, 0.4844], ["Ga", 0.8333, 0.1667, 0.4844], ["N", 0.1667, 0.6667, 0.4708], ["N", 0.3333, 1.0, 0.4708], ["N", 0.1667, 0.1667, 0.4708], ["N", 0.3333, 0.5, 0.4708], ["N", 0.5, 0.8333, 0.4708], ["N", 0.5, 0.3333, 0.4708], ["N", 0.6667, 0.6667, 0.4708], ["N", 0.8333, 1.0, 0.4708], ["N", 0.6667, 0.1667, 0.4708], ["N", 0.8333, 0.5, 0.4708], ["N", 0.0, 0.8333, 0.4708], ["N", 1.0, 0.3333, 0.4708], ["Ga", 0.1667, 0.6667, 0.4294], ["Ga", 0.3333, 1.0, 0.4294], ["Ga", 0.1667, 0.1667, 0.4294], ["Ga", 0.3333, 0.5, 0.4294], ["Ga", 0.5, 0.8333, 0.4294], ["Ga", 0.5, 0.3333, 0.4294], ["Ga", 0.6667, 0.6667, 0.4294], ["Ga", 0.8333, 1.0, 0.4294], ["Ga", 0.6667, 0.1667, 0.4294], ["Ga", 0.8333, 0.5, 0.4294], ["Ga", 0.0, 0.8333, 0.4294], ["Ga", 1.0, 0.3333, 0.4294], ["N", 0.0, 0.5, 0.4158], ["N", 0.1667, 0.8333, 0.4158], ["N", 0.0, 0.0, 0.4158], ["N", 0.1667, 0.3333, 0.4158], ["N", 0.3333, 0.6667, 0.4158], ["N", 0.3333, 0.1667, 0.4158], ["N", 0.5, 0.5, 0.4158], ["N", 0.6667, 0.8333, 0.4158], ["N", 0.5, 0.0, 0.4158], ["N", 0.6667, 0.3333, 0.4158], ["N", 0.8333, 0.6667, 0.4158], ["N", 0.8333, 0.1667, 0.4158], ["Ga", 0.0, 0.5, 0.3743], ["Ga", 0.1667, 0.8333, 0.3743], ["Ga", 0.0, 0.0, 0.3743], ["Ga", 0.1667, 0.3333, 0.3743], ["Ga", 0.3333, 0.6667, 0.3743], ["Ga", 0.3333, 0.1667, 0.3743], ["Ga", 0.5, 0.5, 0.3743], ["Ga", 0.6667, 0.8333, 0.3743], ["Ga", 0.5, 0.0, 0.3743], ["Ga", 0.6667, 0.3333, 0.3743], ["Ga", 0.8333, 0.6667, 0.3743], ["Ga", 0.8333, 0.1667, 0.3743], ["N", 0.1667, 0.6667, 0.3608], ["N", 0.3333, 1.0, 0.3608], ["N", 0.1667, 0.1667, 0.3608], ["N", 0.3333, 0.5, 0.3608], ["N", 0.5, 0.8333, 0.3608], ["N", 0.5, 0.3333, 0.3608], ["N", 0.6667, 0.6667, 0.3608], ["N", 0.8333, 1.0, 0.3608], ["N", 0.6667, 0.1667, 0.3608], ["N", 0.8333, 0.5, 0.3608], ["N", 0.0, 0.8333, 0.3608], ["N", 1.0, 0.3333, 0.3608], ["H", 0.3333, 1.0, 0.3392], ["H", 0.1667, 0.1667, 0.3392], ["H", 0.3333, 0.5, 0.3392], ["H", 0.5, 0.8333, 0.3392], ["H", 0.6667, 0.6667, 0.3392], ["H", 0.6667, 0.1667, 0.3392], ["H", 0.8333, 0.5, 0.3392], ["H", 0.0, 0.8333, 0.3392], ["H", 1.0, 0.3333, 0.3392], ["Ga", 0.9969, 0.5008, 0.002], ["Ga", 0.1707, 0.8359, 0.9975], ["Ga", 0.998, 0.9969, 0.0015], ["Ga", 0.1559, 0.3286, 0.003], ["Ga", 0.3295, 0.6635, 0.0062], ["Ga", 0.3282, 0.1686, 0.9973], ["Ga", 0.498, 0.5023, 0.9986], ["Ga", 0.6638, 0.8317, 0.9985], ["Ga", 0.5116, 0.0051, 0.9998], ["Ga", 0.6748, 0.3368, 0.9998], ["Ga", 0.8336, 0.6671, 0.0018], ["Ga", 0.8154, 0.1566, 0.0011], ["N", 0.1662, 0.669, 0.0141], ["N", 0.3393, 0.005, 0.0109], ["N", 0.1651, 0.1664, 0.0148], ["N", 0.3268, 0.495, 0.0141], ["N", 0.4977, 0.8312, 0.0131], ["N", 0.5009, 0.335, 0.0104], ["N", 0.6632, 0.6679, 0.0134], ["N", 0.8293, 0.9953, 0.0135], ["N", 0.6619, 0.1701, 0.0165], ["N", 0.8331, 0.5024, 0.0155], ["N", 0.0047, 0.8333, 0.0134], ["N", 0.9878, 0.3265, 0.0139], ["Ga", 0.1653, 0.6677, 0.0557], ["Ga", 0.3345, 0.0014, 0.0536], ["Ga", 0.167, 0.1661, 0.0555], ["Ga", 0.333, 0.4982, 0.0559], ["Ga", 0.5016, 0.8349, 0.0555], ["Ga", 0.5002, 0.333, 0.0535], ["Ga", 0.6662, 0.6671, 0.0547], ["Ga", 0.833, 0.9993, 0.055], ["Ga", 0.6661, 0.1676, 0.0564], ["Ga", 0.8325, 0.4998, 0.0558], ["Ga", 0.001, 0.8332, 0.0548], ["Ga", 0.9974, 0.3319, 0.0553], ["N", 0.0, 0.5, 0.0686], ["N", 0.1667, 0.8333, 0.0686], ["N", 0.0, 0.0, 0.0686], ["N", 0.1667, 0.3333, 0.0686], ["N", 0.3333, 0.6667, 0.0686], ["N", 0.3333, 0.1667, 0.0686], ["N", 0.5, 0.5, 0.0686], ["N", 0.6667, 0.8333, 0.0686], ["N", 0.5, 0.0, 0.0686], ["N", 0.6667, 0.3333, 0.0686], ["N", 0.8333, 0.6667, 0.0686], ["N", 0.8333, 0.1667, 0.0686], ["Ga", 0.0, 0.5, 0.11], ["Ga", 0.1667, 0.8333, 0.11], ["Ga", 0.0, 0.0, 0.11], ["Ga", 0.1667, 0.3333, 0.11], ["Ga", 0.3333, 0.6667, 0.11], ["Ga", 0.3333, 0.1667, 0.11], ["Ga", 0.5, 0.5, 0.11], ["Ga", 0.6667, 0.8333, 0.11], ["Ga", 0.5, 0.0, 0.11], ["Ga", 0.6667, 0.3333, 0.11], ["Ga", 0.8333, 0.6667, 0.11], ["Ga", 0.8333, 0.1667, 0.11], ["N", 0.1667, 0.6667, 0.1236], ["N", 0.3333, 1.0, 0.1236], ["N", 0.1667, 0.1667, 0.1236], ["N", 0.3333, 0.5, 0.1236], ["N", 0.5, 0.8333, 0.1236], ["N", 0.5, 0.3333, 0.1236], ["N", 0.6667, 0.6667, 0.1236], ["N", 0.8333, 1.0, 0.1236], ["N", 0.6667, 0.1667, 0.1236], ["N", 0.8333, 0.5, 0.1236], ["N", 0.0, 0.8333, 0.1236], ["N", 1.0, 0.3333, 0.1236], ["Ga", 0.1667, 0.6667, 0.1651], ["Ga", 0.3333, 1.0, 0.1651], ["Ga", 0.1667, 0.1667, 0.1651], ["Ga", 0.3333, 0.5, 0.1651], ["Ga", 0.5, 0.8333, 0.1651], ["Ga", 0.5, 0.3333, 0.1651], ["Ga", 0.6667, 0.6667, 0.1651], ["Ga", 0.8333, 1.0, 0.1651], ["Ga", 0.6667, 0.1667, 0.1651], ["Ga", 0.8333, 0.5, 0.1651], ["Ga", 0.0, 0.8333, 0.1651], ["Ga", 1.0, 0.3333, 0.1651], ["N", 0.0, 0.5, 0.1786], ["N", 0.1667, 0.8333, 0.1786], ["N", 0.0, 0.0, 0.1786], ["N", 0.1667, 0.3333, 0.1786], ["N", 0.3333, 0.6667, 0.1786], ["N", 0.3333, 0.1667, 0.1786], ["N", 0.5, 0.5, 0.1786], ["N", 0.6667, 0.8333, 0.1786], ["N", 0.5, 0.0, 0.1786], ["N", 0.6667, 0.3333, 0.1786], ["N", 0.8333, 0.6667, 0.1786], ["N", 0.8333, 0.1667, 0.1786], ["Ga", 0.0, 0.5, 0.2201], ["Ga", 0.1667, 0.8333, 0.2201], ["Ga", 0.0, 0.0, 0.2201], ["Ga", 0.1667, 0.3333, 0.2201], ["Ga", 0.3333, 0.6667, 0.2201], ["Ga", 0.3333, 0.1667, 0.2201], ["Ga", 0.5, 0.5, 0.2201], ["Ga", 0.6667, 0.8333, 0.2201], ["Ga", 0.5, 0.0, 0.2201], ["Ga", 0.6667, 0.3333, 0.2201], ["Ga", 0.8333, 0.6667, 0.2201], ["Ga", 0.8333, 0.1667, 0.2201], ["N", 0.1667, 0.6667, 0.2337], ["N", 0.3333, 1.0, 0.2337], ["N", 0.1667, 0.1667, 0.2337], ["N", 0.3333, 0.5, 0.2337], ["N", 0.5, 0.8333, 0.2337], ["N", 0.5, 0.3333, 0.2337], ["N", 0.6667, 0.6667, 0.2337], ["N", 0.8333, 1.0, 0.2337], ["N", 0.6667, 0.1667, 0.2337], ["N", 0.8333, 0.5, 0.2337], ["N", 0.0, 0.8333, 0.2337], ["N", 1.0, 0.3333, 0.2337], ["H", 0.3333, 1.0, 0.2553], ["H", 0.1667, 0.1667, 0.2553], ["H", 0.3333, 0.5, 0.2553], ["H", 0.5, 0.8333, 0.2553], ["H", 0.6667, 0.6667, 0.2553], ["H", 0.6667, 0.1667, 0.2553], ["H", 0.8333, 0.5, 0.2553], ["H", 0.0, 0.8333, 0.2553], ["H", 1.0, 0.3333, 0.2553], ["Si", 0.7198, 0.8523, 0.7907], ["O", 0.3193, 0.6422, 0.7779], ["O", 0.0872, 0.5994, 0.681], ["Si", 0.8128, 0.636, 0.9311], ["O", 0.1881, 0.3907, 0.6267], ["O", 0.0482, 0.8034, 0.6911], ["N", 0.3836, 0.0054, 0.7241], ["O", 0.8403, 0.8412, 0.6767], ["O", 0.9619, 0.7077, 0.7682], ["Si", 0.0785, 0.3386, 0.7416], ["O", 0.4515, 0.9164, 0.9463], ["O", 0.7156, 0.4783, 0.7583], ["Si", 0.4334, 0.7988, 0.7678], ["Si", 0.3041, 0.4991, 0.8487], ["Si", 0.9472, 0.0193, 0.7488], ["Si", 0.9246, 0.7803, 0.8831], ["O", 0.3396, 0.0017, 0.8547], ["N", 0.7654, 0.6187, 0.6391], ["O", 0.5549, 0.196, 0.7621], ["La", 0.6665, 0.5725, 0.8376], ["Si", 0.3836, 0.3674, 0.735], ["O", 0.0112, 0.5101, 0.9641], ["Si", 0.3872, 0.1193, 0.6986], ["O", 0.108, 0.6366, 0.8037], ["O", 0.8466, 0.8527, 0.869], ["O", 0.7946, 0.9755, 0.8146], ["Si", 0.7255, 0.7413, 0.6536], ["O", 0.253, 0.5799, 0.8719], ["O", 0.5741, 0.666, 0.6697], ["O", 0.8389, 0.5044, 0.9238], ["N", 0.5965, 0.9734, 0.6932], ["N", 0.1716, 0.1524, 0.8214], ["O", 0.1333, 0.1927, 0.6665], ["Si", 0.8733, 0.4122, 0.9454], ["O", 0.4522, 0.3712, 0.7659], ["O", 0.4923, 0.9785, 0.6373], ["O", 0.6201, 0.3507, 0.8065], ["O", 0.6732, 0.0376, 0.9728], ["O", 0.9023, 0.6373, 0.8232], ["Si", 0.9267, 0.8308, 0.7024], ["O", 0.997, 0.1727, 0.8573], ["N", 0.6146, 0.1124, 0.8335], ["O", 0.3308, 0.2054, 0.6318], ["O", 0.6937, 0.9951, 0.9149], ["O", 0.0799, 0.4133, 0.7725], ["O", 0.2274, 0.3462, 0.739], ["O", 0.5237, 0.1639, 0.6783], ["Si", 0.4789, 0.9943, 0.8495], ["N", 0.3216, 0.8206, 0.682], ["Si", 0.166, 0.0423, 0.7968], ["Si", 0.6138, 0.9456, 0.9433], ["O", 0.4637, 0.586, 0.8417], ["Si", 0.2933, 0.8655, 0.933], ["O", 0.0168, 0.3388, 0.6669], ["O", 0.1946, 0.841, 0.9596], ["O", 0.4647, 0.5289, 0.962], ["O", 0.6598, 0.6158, 0.9216], ["O", 0.5708, 0.4358, 0.6754], ["Si", 0.1769, 0.5457, 0.7933], ["O", 0.1144, 0.2892, 0.9642], ["O", 0.0242, 0.3958, 0.7171], ["O", 0.7183, 0.3783, 0.8554], ["Si", 0.6977, 0.2836, 0.8277], ["Si", 0.871, 0.3165, 0.6537], ["O", 0.3173, 0.4495, 0.675], ["O", 0.1912, 0.4699, 0.8222], ["Si", 0.4043, 0.0491, 0.7591], ["O", 0.1978, 0.4698, 0.9219], ["O", 0.7255, 0.845, 0.6301], ["O", 0.0011, 0.009, 0.9631], ["Si", 0.4408, 0.8946, 0.7087], ["Si", 0.8502, 0.6083, 0.7446], ["La", 0.9755, 0.1957, 0.8063], ["Si", 0.1676, 0.3488, 0.6592], ["O", 0.6166, 0.7989, 0.9564], ["O", 0.4525, 0.661, 0.9144], ["O", 0.8354, 0.6171, 0.8762], ["O", 0.2803, 0.1746, 0.9597], ["O", 0.4781, 0.5122, 0.7182], ["O", 0.3953, 0.918, 0.7768], ["Si", 0.3538, 0.8193, 0.6468], ["Si", 0.129, 0.147, 0.9502], ["O", 0.8204, 0.7052, 0.7236], ["O", 0.0863, 0.8281, 0.8734], ["O", 0.717, 0.7132, 0.8], ["O", 0.0885, 0.1908, 0.9198], ["O", 0.0733, 0.9883, 0.6318], ["O", 0.3805, 0.2432, 0.7163], ["Si", 0.5954, 0.0718, 0.6674], ["O", 0.9941, 0.9761, 0.7204], ["O", 0.9, 0.3528, 0.6203], ["O", 0.4348, 0.7907, 0.7341], ["O", 0.7395, 0.3159, 0.9652], ["Si", 0.1527, 0.1861, 0.8549], ["O", 0.9259, 0.5444, 0.7266], ["Si", 0.5485, 0.6428, 0.9381], ["O", 0.7932, 0.9128, 0.7596], ["Si", 0.9615, 0.483, 0.6993], ["O", 0.3786, 0.7034, 0.6319], ["O", 0.2476, 0.7226, 0.9155], ["O", 0.8086, 0.6438, 0.9648], ["Si", 0.4822, 0.5143, 0.6836], ["O", 0.0467, 0.0388, 0.7754], ["O", 0.6474, 0.3365, 0.632], ["Si", 0.2937, 0.6137, 0.9049], ["Si", 0.227, 0.9767, 0.8793], ["O", 0.1162, 0.8832, 0.8076], ["O", 0.2933, 0.9756, 0.9103], ["O", 0.9235, 0.313, 0.9279], ["Si", 0.1488, 0.7629, 0.6736], ["O", 0.2533, 0.0505, 0.6774], ["N", 0.1917, 0.8001, 0.638], ["O", 0.1872, 0.0973, 0.8785], ["O", 0.7465, 0.1556, 0.6516], ["La", 0.7507, 0.9901, 0.8657], ["Si", 0.019, 0.7207, 0.7998], ["Si", 0.1973, 0.1056, 0.6513], ["O", 0.5668, 0.832, 0.786], ["La", 0.9572, 0.5184, 0.8555], ["O", 0.9618, 0.1754, 0.7479], ["Si", 0.7032, 0.4547, 0.6561], ["Si", 0.0741, 0.3231, 0.9313], ["N", 0.8246, 0.4147, 0.6745], ["Si", 0.5837, 0.3472, 0.7727], ["O", 0.4938, 0.8778, 0.8651], ["O", 0.2621, 0.3506, 0.8631], ["O", 0.2962, 0.0839, 0.7754], ["O", 0.9308, 0.7837, 0.918], ["O", 0.8614, 0.3336, 0.8195]]}, "definitions": "The barrier for holes is the channel's valence edge less the insulator's, and that for electrons is the insulator's conduction edge less the channel's. By our own rule, the glass's valence edge passes over one filled level for every 20 anions, which in oxides usually puts it 0.2 to 0.7 eV under the highest, and with nitrogen can put it further. Its conduction edge passes over up to as many empty levels that are spread over fewer than ten atoms.", "run_times": ["r²SCAN and HSE06 on the channel's crystal (4 atoms): 11 s on 16 vCPUs (Intel Xeon).", "melt, quench and vibrations of the glass with PET-MAD, 6 runs (114 atoms): 1,972 to 2,677 s each on 4 vCPUs (AMD EPYC).", "r²SCAN relaxation of the glass in the DFT code, 6 runs (114 atoms): 191 to 504 s each on 16 vCPUs (Intel Xeon).", "levels of the glass in the DFT code, once with HSE06 and twice with dielectric-dependent PBE0, 6 runs (114 atoms): 348 to 663 s each on 16 vCPUs (Intel Xeon).", "melt and quench of the insulator on the channel with PET-MAD, 10 runs (297 atoms): 982 to 4,004 s each on 16 vCPUs (AMD EPYC).", "r²SCAN relaxation of the stack in the DFT code, 10 runs (387 atoms): 355 to 2,331 s each on 16 vCPUs (Intel Xeon)."]}